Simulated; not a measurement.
{"formula": "Y2Te4SO14", "space_group": "P-1", "property": "Bader charges", "method": {"name": "r²SCAN, with Bader's analysis of the density", "program": "our DFT code", "known_error": "In our tests on over 100 crystals, our DFT code's and VASP's mean charges of an element differed by 0.01 e in the median, and by about 0.3 e at most, in perchlorates, where our DFT code's match a calculation with all the electrons."}, "notes": ["Sites are numbered by element in the order of the structure's list, and are given only where an element's atoms differ by 0.05 e or more.", "A Bader charge is not an oxidation state: in a salt it's usually smaller, and in an alloy it also counts how the atoms share the space.", "Our own script averages the atoms' charges, and gives any maximum of the density on a bond between two like atoms of a non-metal or metalloid to those atoms.", "The values leave out spin–orbit coupling.", "The remaining notes are on the crystal's structure and ground state.", "The gap in r²SCAN is typically 20 to 30% too narrow, by our tests."], "structure": {"cell": {"a": 6.834, "b": 9.37, "c": 9.928, "alpha": 90.16, "beta": 72.75, "gamma": 88.7}, "sites": [["Y", "2i", 0.1302, 0.1963, 0.4204], ["Y", "2i", 0.2535, 0.9787, 0.7196], ["Te", "2i", 0.1251, 0.2525, 0.0432], ["Te", "2i", 0.265, 0.897, 0.2145], ["Te", "2i", 0.4274, 0.6364, 0.8576], ["Te", "2i", 0.4435, 0.6958, 0.4586], ["S", "2i", 0.0195, 0.4534, 0.7155], ["O", "2i", 0.0224, 0.9242, 0.3673], ["O", "2i", 0.0256, 0.3797, 0.5827], ["O", "2i", 0.084, 0.4041, 0.2814], ["O", "2i", 0.0842, 0.1225, 0.1941], ["O", "2i", 0.0936, 0.6276, 0.1603], ["O", "2i", 0.1786, 0.114, 0.9047], ["O", "2i", 0.2216, 0.8098, 0.563], ["O", "2i", 0.2262, 0.7815, 0.8811], ["O", "2i", 0.233, 0.4756, 0.7182], ["O", "2i", 0.359, 0.1643, 0.562], ["O", "2i", 0.3942, 0.7342, 0.2794], ["O", "2i", 0.4049, 0.0278, 0.2927], ["O", "2i", 0.4224, 0.2544, 0.0443], ["O", "2i", 0.4382, 0.3177, 0.329]], "relaxed_in": "r²SCAN", "starting_structure": "a calculated one from the Open Quantum Materials Database"}, "values": {"mean_charges_e": {"Y": 2.34, "Te": 2.43, "S": 4.08, "O": -1.32}, "charges_of_unlike_sites_e": {"Te1": 2.45, "Te2": 2.43, "Te3": 2.39, "Te4": 2.45, "O1": -1.3, "O2": -1.44, "O3": -1.44, "O4": -1.29, "O5": -1.43, "O6": -1.28, "O7": -1.32, "O8": -1.24, "O9": -1.43, "O10": -1.29, "O11": -1.23, "O12": -1.3, "O13": -1.24, "O14": -1.25}, "mean_basin_volumes_Å3": {"Y": 12.2, "Te": 18.4, "S": 3.5, "O": 14.4}}, "ground_state": {"method": "r²SCAN", "program": "our DFT code", "energy_above_hull_meV_per_atom": 0, "magnetic_order": "none"}, "run_times": {"this_property": ["Our DFT code, r²SCAN single point with Bader charges (42 atoms, 72 k-points): 33 s on 16 vCPUs (AMD EPYC)."]}}